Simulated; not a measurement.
{"formula": "CaRhGa", "space_group": "Pnma", "property": "optical response and colour of a metal", "method": {"name": "r²SCAN", "program": "dft", "known_error": "In our tests on 21 metals, its reflectance near 633 nm missed the measured one by 4 percentage points in the median, but by 19 to 28 in copper, TiN and AuAl₂, and in an earlier test by 38 in VN."}, "notes": ["The spectrum is that of independent particles, without local fields or spin–orbit coupling. The free electrons' damping isn't calculated, but taken as 0.1 eV. The transitions between bands are smeared by 0.1 eV, and their lifetimes, which would smooth peaks and dips, are left out.", "A reflectance is a flat surface's at normal incidence, and the colour is that of its mirror reflection in daylight. They and ε are means over polarisations. The film is free-standing and has that mean ε, and the sunlight is AM1.5G. The sphere is far smaller than the wavelength, and a value for a range is a mean over photon energy.", "The lowest plasmon is taken as the first energy at which ε₁ rises through zero with an ε₂ under 2, or under 5 if that zero is sharp. The strongest peak of energy loss can lie far higher. Over 8 eV ε₁ often grazes zero, so the plasmon can be many eV wide, and another zero could have counted. Its energy hasn't been tested against measurement."], "caution": "The crystal's structure or ground state is in some doubt; see the notes after the results.", "structure": {"cell": {"a": 7.336, "b": 4.421, "c": 7.122}, "sites": [["Ca", "4c", 0.0142, 0.25, 0.1882], ["Rh", "4c", 0.3437, 0.25, 0.9263], ["Ga", "4c", 0.1877, 0.25, 0.603]], "relaxed_in": "r²SCAN", "starting_structure": "a calculated one from the Open Quantum Materials Database"}, "values": {"unscreened_plasma_energy_of_free_electrons_eV": 3.62, "least_unscreened_plasma_energy_over_polarisations_eV": 2.36, "polarisation_of_plasmon_and_onset": "along c", "lowest_plasmon_eV": 12.25, "interband_onset_eV": null, "reflectance_percent": {"450 nm": 49, "550 nm": 55, "633 nm": 58, "650 nm": 57}, "permittivity_at_633_nm": {"ε1": -4.9, "ε2": 19}, "interband_ε2": {"0.5 eV": 59, "0.75 eV": 40, "1 eV": 29, "1.25 eV": 24, "1.5 eV": 22, "2 eV": 18, "3 eV": 9.9, "5 eV": 4.4}, "plasmonic_quality_−ε1/ε2_at_633_nm": 0.26, "colour_CIELAB": {"L*": 79, "a*": 2, "b*": 6, "C*": 6}, "sunlight_absorbed_by_an_opaque_piece_percent": 41, "daylight_through_a_10_nm_film_percent": 31, "width_of_hyperbolic_range_eV": 0.0, "absorption_of_a_small_sphere_in_water_um2_per_um3": {"400 to 700 nm": 21, "700 to 1350 nm": 5.8}, "mean_interband_ε2_from_800_to_2500_nm": 33}, "ground_state": {"method": "r²SCAN", "program": "dft", "energy_above_hull_meV_per_atom": 34, "magnetic_order": "none"}, "notes_on_the_results": {"notes": ["The free electrons' plasma energy is 3.62 eV (2.4 along a, 3.9 along b and 4.3 along c). The plasmon is given for light polarised along c, where the crystal conducts best. That polarisation's ε₁ first rises through zero at 7.72 eV, but with an ε₂ of 3.1 that is too damped to count as a plasmon. With such a loss a zero counts only if its width is under a fifth of its energy, and this one's width is 3.18 eV. The lowest zero that is sharp, or has little loss, is the plasmon at 12.25 eV.", "For light polarised along c, the ε₂ of the transitions between bands is already over 1 at 0.3 eV, the lowest energy that is looked at, so no onset is given. A clear window, in which it stays under 1 just above the plasmon, is looked for only where the plasmon lies under 5 eV.", "At 633 nm, depending on the polarisation, it reflects 59% along a, 56% along b and 60% along c, a contrast of 4 points.", "The absorption of a small sphere of it in water has no strong, clear peak between 0.5 and 5 eV, but rises to 94 μm² per μm³ by 5 eV. The sphere's plasmon needs ε₁ near −3.5 and a small ε₂.", "From 5.60 eV to 7.59 eV, ε₁ is negative for one polarisation and positive for another, and that is the widest of several such stretches. But to count as hyperbolic it has to be larger in size than ε₂ in both, and no such range is 0.05 eV wide. Within that stretch it comes nearest at 6.16 eV, where ε is −0.21 + 4.3i along a, 0.85 + 3.4i along b and −0.83 + 3.9i along c.", "The remaining notes are on the crystal's structure and ground state.", "The crystal lies 34 meV per atom above another structure of this formula, one from Alexandria in space group P4/nmm."]}, "run_times": {"this_property": ["r²SCAN single point with independent-particle optics (12 atoms, 240 k-points, 60-point k-mesh for the optics, 191 bands, k·p interpolation between the k-points): 2.7 min on 4 vCPUs (Intel Xeon)."]}}